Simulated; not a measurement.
{"formula": "Li3CrH2O2", "space_group": "Cmmm", "property": "refractive index and optical absorption", "method": {"name": "r²SCAN by independent particles, moved to HSE06's gap, without excitons, local fields, phonons or spin–orbit coupling", "program": "dft", "known_error": "We have no test on magnets, and in our tests on 54 other crystals with direct gaps over 1.2 eV, it missed the refractive index measured below the gap by 3% on average."}, "notes": ["In a magnet one shift for all transitions is crude, and those within an ion's own shell, which colour many such crystals, are missing.", "The onsets share the error of HSE06's gap. In our tests on 44 magnetic insulators of 3d metals, HSE06 missed the measured gap, mostly an edge of absorption, by 0.7 eV on average, and was usually too wide.", "The remaining notes are on the crystal's structure and ground state.", "r²SCAN can choose the wrong magnetic order, or give one to a crystal that really has none."], "caution": "The crystal's structure or ground state is in some doubt; see the notes after the results.", "structure": {"cell": {"a": 5.75, "b": 7.812, "c": 2.848}, "sites": [["Li", "2a", 0, 0, 0], ["Li", "4f", 0.25, 0.25, 0.5], ["Cr", "2b", 0.5, 0, 0], ["O", "4h", 0.2603, 0, 0.5], ["H", "4i", 0, 0.2717, 0]], "relaxed_in": "r²SCAN", "starting_structure": "a calculated one, made by putting other elements into a structure from the Materials Project or the Crystallography Open Database and relaxing it with the learned potential PET-OMat"}, "values": {"refractive_index_at_long_wavelengths": 1.92, "electronic_permittivity": 3.68, "refractive_index_at_589_nm": 1.96, "refractive_index_at_589_nm_by_polarisation": {"along a": 1.9, "along b": 1.98, "along c": 2.0}, "birefringence_at_long_wavelengths": 0.082, "birefringence_at_589_nm": 0.093, "abbe_number": 30, "onset_of_direct_absorption_at_1_per_μm_eV": 4.6, "onset_above_band_gap_eV": 0.37, "onset_of_direct_absorption_at_10_per_μm_eV": 5.0, "direct_absorption_at_589_nm_per_μm": 0, "efficiency_of_an_ideal_solar_cell_0.5_μm_thick_by_direct_absorption_percent": 0.0}, "ground_state": {"method": "r²SCAN", "program": "dft", "energy_above_hull_meV_per_atom": 0, "magnetic_order": "antiferromagnetic"}, "notes_on_the_results": {"notes": ["Every transition is moved up by 1.84 eV, which makes the least direct gap 4.41 eV, as in HSE06. The band gap in HSE06 is 4.23 eV, and without phonons nothing is absorbed between the two.", "The transition across r²SCAN's least direct gap is forbidden or nearly so: its Kane energy 2|p|²/m is under 0.01 eV. The first transition at that point whose mean Kane energy is 1 eV or more lies 1.87 eV higher.", "Some polarisation reaches 1 per μm at 4.56 eV, and at 4.75 eV all of them do, a spread of 0.18 eV. By axis, it is first reached at 4.61 eV along a, 4.75 eV along b and 4.56 eV along c.", "Up to 11 eV, the mean ε₂, smoothed by 0.1 eV, has peaks of 1.9 at 5.2 eV, 4.3 at 6.8 eV, 5.8 at 8.1 eV and 4.5 at 9.0 eV.", "The remaining notes are on the crystal's structure and ground state.", "Without a U, the gap in r²SCAN of a compound with moments on an open d shell can be several times too narrow."]}, "run_times": {"this_property": ["HSE06 single point with band energies (16 atoms, 4×4×4 k-mesh, bands at 1 k-point, spin-polarised): 14 s on 16 vCPUs (AMD EPYC).", "r²SCAN single point with independent-particle optics (16 atoms, 300 k-points, 150-point k-mesh for the optics, 82 bands, k·p interpolation between the k-points, spin-polarised): 21 s on 16 vCPUs (AMD EPYC).", "r²SCAN single point with independent-particle optics (16 atoms, 300 k-points, 1 k-point for the optics, 32 empty bands, spin-polarised): 25 s on 16 vCPUs (Intel Xeon).", "Together these used 16 vCPU-minutes."]}}